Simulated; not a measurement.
{"formula": "Na3AgO2", "space_group": "Ibam", "property": "Seebeck coefficient against doping and temperature", "of": {"carriers": "electrons"}, "method": {"name": "Boltzmann equation at a constant relaxation time, on r²SCAN's bands with spin–orbit coupling", "program": "The DFT code and BoltzTraP2 26.3.1", "known_error": "In our only tests with gaps over 1 eV in r²SCAN, on three oxides and TiCoSb, whose gaps reach 2.2 eV, it fell short of all 14 measured coefficients, typically by a third."}, "notes": ["BoltzTraP2 interpolated the bands from 219 k-points that symmetry leaves distinct, and misses further points near the edges by about 1 meV.", "Each mass is that of one parabolic band with as many electrons and the same conductivity or Seebeck coefficient.", "The values without an axis are for grains of all orientations side by side.", "While one sign of carrier conducts, the coefficient depends on how the relaxation time changes with energy, and not on its length. The second set of values has scattering in proportion to the density of states, which in doped crystals missed measurements by more, nearly always falling short, and sometimes had the wrong sign.", "The highest power factor is sought among the dopings of 10¹⁷ to 10²¹ per cm³ that give the coefficient the carriers' own sign, and leave the Fermi level within 0.5 eV of the gap.", "Doping only moves the Fermi level in the static crystal's bands, which is crude at 10²¹ per cm³. Phonon drag and polarons are left out, and whether the crystal can be so doped or so heated isn't calculated.", "The remaining notes are on the crystal's structure and ground state.", "r²SCAN puts Cu's and Ag's filled d levels too high, so such a compound's gap is typically 0.8 to 1.5 eV too narrow, and can close."], "caution": "The crystal's structure or ground state is in some doubt; see the notes after the results.", "structure": {"cell": {"a": 5.432, "b": 10.843, "c": 5.882}, "sites": [["Na", "4a", 0, 0, 0.25], ["Na", "8g", 0, 0.2604, 0.25], ["Ag", "4d", 0.5, 0, 0], ["O", "8j", 0.2258, 0.1353, 0]], "relaxed_in": "r²SCAN", "starting_structure": "a measured one from the Crystallography Open Database"}, "values": {"net_doping_per_cm3": [1e+18, 1e+19, 1e+20, 1e+21], "seebeck_coefficient_microvolt_per_K": {"300 K": [-447, -253, -91, -22], "600 K": [-536, -339, -156, -43], "900 K": [-589, -391, -202, -63]}, "seebeck_coefficient_with_scattering_by_density_of_states_microvolt_per_K": {"300 K": [-400, -210, -64, -12], "600 K": [-490, -294, -118, -24], "900 K": [-541, -344, -159, -36]}, "seebeck_coefficient_by_axis_microvolt_per_K": {"a": {"300 K": [-448, -254, -91, -21], "600 K": [-536, -339, -156, -42], "900 K": [-588, -391, -201, -62]}, "b": {"300 K": [-447, -253, -92, -23], "600 K": [-538, -341, -158, -45], "900 K": [-591, -394, -205, -66]}, "c": {"300 K": [-447, -253, -90, -21], "600 K": [-534, -338, -154, -42], "900 K": [-586, -388, -199, -62]}}, "conductivity_over_relaxation_time_1e18_per_ohm_m_s": {"300 K": [0.04, 0.4, 4.0, 36], "600 K": [0.04, 0.4, 3.9, 36], "900 K": [0.039, 0.39, 3.9, 35]}, "conductivity_over_relaxation_time_by_axis_1e18_per_ohm_m_s": {"a": {"300 K": [0.046, 0.46, 4.5, 40], "600 K": [0.045, 0.45, 4.5, 40], "900 K": [0.044, 0.44, 4.4, 39]}, "b": {"300 K": [0.04, 0.4, 3.9, 37], "600 K": [0.039, 0.39, 3.9, 37], "900 K": [0.039, 0.39, 3.9, 37]}, "c": {"300 K": [0.036, 0.36, 3.5, 30], "600 K": [0.035, 0.35, 3.5, 30], "900 K": [0.034, 0.34, 3.4, 29]}}, "undoped_seebeck_coefficient_microvolt_per_K": {"900 K": -244}, "undoped_seebeck_coefficient_with_scattering_by_density_of_states_microvolt_per_K": {"900 K": -678}, "undoped_seebeck_coefficient_by_axis_microvolt_per_K": {"a": {"900 K": -640}, "b": {"900 K": -863}, "c": {"900 K": 295}}, "undoped_conductivity_over_relaxation_time_1e18_per_ohm_m_s": {"900 K": 0.00048}, "undoped_conductivity_over_relaxation_time_by_axis_1e18_per_ohm_m_s": {"a": {"900 K": 0.00042}, "b": {"900 K": 0.00033}, "c": {"900 K": 0.00069}}, "undoped_carriers_of_each_sign_per_cm3": {"900 K": 7800000000000000.0}, "fermi_level_above_the_conduction_band_bottom_eV": {"300 K": [-0.07, 0.0, 0.11, 0.49], "600 K": [-0.19, -0.07, 0.09, 0.49], "900 K": [-0.34, -0.16, 0.05, 0.48]}, "conductivity_mass_in_electron_masses": {"300 K": [0.7, 0.7, 0.71, 0.79], "600 K": [0.71, 0.71, 0.71, 0.79], "900 K": [0.72, 0.72, 0.73, 0.8]}, "seebeck_mass_in_electron_masses": {"300 K": [0.7, 0.7, 0.69, 0.73], "600 K": [0.7, 0.7, 0.7, 0.73], "900 K": [0.7, 0.7, 0.7, 0.72]}, "highest_power_factor_over_relaxation_time_1e10_W_per_m_K2_s": {"300 K": 3.5, "600 K": 9.7, "900 K": 18}, "doping_at_that_power_factor_per_cm3": {"300 K": 5e+19, "600 K": 1e+20, "900 K": 3e+20}, "seebeck_coefficient_at_that_power_factor_microvolt_per_K": {"300 K": -132, "600 K": -132, "900 K": -136}, "gap_of_these_bands_eV": 1.52}, "ground_state": {"method": "r²SCAN", "program": "dft", "energy_above_hull_meV_per_atom": 0, "magnetic_order": "none"}, "notes_on_the_results": {"notes": ["The bands have a gap of 1.52 eV, against a gap of 1.53 eV without spin–orbit coupling.", "Within 0.3 eV of their bottom, the conduction bands have minima at Γ (one valley).", "The undoped values hang on the gap, and the coefficient above all on the assumption that electrons and holes have the same relaxation time. At 900 K they hold only for a perfect crystal, since a real one's defects can outnumber so few carriers. At 300 and 600 K the gap is too wide for the sums to give them.", "The remaining notes are on the crystal's structure and ground state.", "Learned potentials relaxed some other structures of this formula and put them higher, and DFT didn't calculate them, so one may still be lower."]}, "run_times": {"this_property": ["r²SCAN+SOC single point with band energies, 3 runs (12 atoms, 72 k-points): from 13 s (bands at 48 k-points) to 24 s (bands at 139 k-points) on 16 vCPUs (AMD EPYC), summing to 52 s.", "BoltzTraP2, band interpolation and Boltzmann transport (12 atoms, 6 bands, 219 irreducible k-points): 5 s on 4 vCPUs (Intel Xeon).", "BoltzTraP2, band interpolation and search for valleys (12 atoms, 6 bands, 219 irreducible k-points): 2 s on 4 vCPUs (Intel Xeon).", "Together these used 14 vCPU-minutes."]}}